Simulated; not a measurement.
{"formula": "Li2FeV(PO4)2", "space_group": "P2_1/m", "property": "orbital make-up of the electronic states", "method": {"name": "r²SCAN+U (U = 2.5 eV on Fe and 1 eV on V), with Löwdin's projections of the states", "program": "our DFT code", "known_error": "In our tests on eleven compounds of Cr to Ni, VASP's U, which acts on other orbitals than our DFT code's, gave the d states 1 to 9 points more of the valence edge, in one made the lowest empty state another band's, and moved the d states' centre up by up to 0.4 eV and the anion's p down by up to 0.6 in the five where those were compared, while another choice of orbitals often changes a share by 10 to 60% of itself."}, "notes": ["Our DFT code projects the states on free atoms' orbitals, made orthogonal by Löwdin's method, and our own script averages over energy, so counts and shares are approximate.", "A shell's centre is the mean energy of the middle 80% of its filled states, over all its element's atoms, and its marks are the means around their 10% and 90% points. Its count includes its share of the bonds, so a formally empty shell has one too.", "What a shell has below the lowest energy that is counted, as in the 2s bands of N, O and F, is left out, so its count can be short.", "Energies are from the valence-band top, and states are counted down to −12 eV. A shell may have gaps between its marks, so its centre is a mean and needn't be a level. Weight in a distant band can pull a mark far out, and the centre too.", "The U lowers the filled states of the shell that it acts on and raises the empty ones, so these figures depend on its size.", "The shares of the highest filled and the lowest empty state are means over any states that are degenerate with them. Those within 0.3 eV can differ, since a flatter band nearby can outweigh that state.", "The rest of the states lies in shells that aren't named, such as most elements' outer s, or in no orbital, as between the atoms. Most metals' empty p shells aren't projected on, so their neighbours' counts and shares take in part of that weight.", "The remaining notes are on the crystal's structure and ground state.", "In our tests on oxides, the gap in r²SCAN with a U missed measured ones by 0.5 eV on average, and was about as often too wide as too narrow.", "r²SCAN+U can choose the wrong magnetic order, or give one to a crystal that really has none."], "caution": "The crystal's structure or ground state is in some doubt; see the notes after the results.", "values": {"filled_shells": {"Fe 3d": {"electrons_per_atom": 6.2, "centre_eV": -4.35, "lower_mark_eV": -7.2, "upper_mark_eV": -1.4}, "V 3d": {"electrons_per_atom": 3.5, "centre_eV": -0.81, "lower_mark_eV": -6.0, "upper_mark_eV": 0.0}, "P 3p": {"electrons_per_atom": 1.1, "centre_eV": -8.11, "lower_mark_eV": -8.9, "upper_mark_eV": -5.9}, "O 2p": {"electrons_per_atom": 5.1, "centre_eV": -5.85, "lower_mark_eV": -9.0, "upper_mark_eV": -3.6}}, "shares_within_0.3_eV_of_the_valence_band_top_percent": {"V 3d": 89, "O 2p": 8, "Fe 3d": 1, "the rest": 1}, "shares_within_0.3_eV_of_the_conduction_band_bottom_percent": {"Fe 3d": 91, "O 2p": 4, "V 3d": 2, "P 3p": 1, "the rest": 3}, "shares_of_the_highest_filled_state_percent": {"V 3d": 87, "O 2p": 11, "the rest": 1}, "shares_of_the_lowest_empty_state_percent": {"Fe 3d": 84, "O 2p": 4, "V 3d": 1, "P 3p": 1, "the rest": 10}}, "structure": {"cell": {"a": 4.694, "b": 6.011, "c": 10.332, "beta": 90.22}, "sites": [["Li", "2a", 0, 0, 0], ["Li", "2d", 0.5, 0, 0.5], ["Fe", "2e", 0.0303, 0.25, 0.2779], ["V", "2e", 0.4826, 0.25, 0.7762], ["P", "2e", 0.5909, 0.25, 0.0916], ["P", "2e", 0.9181, 0.25, 0.592], ["O", "2e", 0.2425, 0.25, 0.5943], ["O", "2e", 0.2665, 0.25, 0.0958], ["O", "2e", 0.7117, 0.25, 0.953], ["O", "2e", 0.7919, 0.25, 0.4545], ["O", "4f", 0.2159, 0.5464, 0.3365], ["O", "4f", 0.2726, 0.5461, 0.8387]], "relaxed_in": "r²SCAN+U (U = 2.5 eV on Fe and 1 eV on V)", "starting_structure": "a calculated one from the Materials Project"}, "ground_state": {"method": "r²SCAN+U", "program": "our DFT code", "energy_above_hull_meV_per_atom": 7, "magnetic_order": "antiferromagnetic"}, "notes_on_the_results": {"notes": ["The remaining notes are on the crystal's structure and ground state.", "The electrons with a U may settle in several states, and this is the lowest that a search found in this cell."]}, "run_times": {"this_property": ["Our DFT code, r²SCAN+U single point with density of states (28 atoms, 72 k-points, 648-point k-mesh for the density of states, spin-polarised): 6.5 min on 16 vCPUs (Intel Xeon)."]}}